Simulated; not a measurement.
{"formula": "CsNaTc2O8", "space_group": "R-3m", "property": "effective masses", "method": {"name": "r²SCAN without spin–orbit coupling or phonons, as the bare bands' conductivity masses, averaged over each edge's carriers at 300 K", "program": "The DFT code and BoltzTraP2 26.3.1"}, "notes": ["A carrier's mass is the harmonic mean over directions.", "The distance to the next band is the least at one k-point, among the states within 0.1 eV of the edge.", "Coordinates of k are in the reciprocal axes of the conventional cell.", "The remaining notes are on the crystal's structure and ground state.", "The gap in r²SCAN is typically 20 to 30% too narrow, by our tests."], "caution": "Some of these results are doubtful; see the notes after them.", "values": {"electron_mass_mₑ": 6.0, "electron_masses_by_direction_mₑ": {"in the ab plane": 6.4, "along c": 5.4}, "electron_density_of_states_mass_mₑ": 11, "effective_density_of_conduction_states_at_300_K_per_cm3": 8.9e+20, "conduction_bottom_at": "zone-boundary point k = (0, 0, 1.5)", "distance_to_the_next_conduction_band_eV": 0.0, "hole_mass_mₑ": 6.4, "hole_masses_by_direction_mₑ": {"in the ab plane": 5.6, "along c": 8.9}, "hole_density_of_states_mass_mₑ": 12, "effective_density_of_valence_states_at_300_K_per_cm3": 1e+21, "valence_top_at": "Γ", "distance_to_the_next_valence_band_eV": 0.0}, "structure": {"cell": {"a": 5.918, "c": 20.998}, "sites": [["Cs", "3a", 0, 0, 0], ["Na", "3b", 0, 0, 0.5], ["Tc", "6c", 0, 0, 0.2245], ["O", "6c", 0, 0, 0.1431], ["O", "18h", 0.1583, 0.8417, 0.2511]], "relaxed_in": "r²SCAN", "starting_structure": "a calculated one from the Alexandria database"}, "ground_state": {"method": "r²SCAN", "program": "dft", "energy_above_hull_meV_per_atom": 21, "magnetic_order": "none"}, "notes_on_the_results": {"notes": ["Two bands meet at the conduction bottom, to within 5 meV."], "on_the_method": {"known_error": "We have no test on bands as narrow as its electrons' and holes', whose masses depend strongly on the functional, and whose real carriers often hop as small polarons."}}, "run_times": {"this_property": ["r²SCAN single point with band energies, 2 runs (12 atoms, 50 k-points): 8 s (bands at 2 k-points) and 14 s (bands at 32 k-points) on 4 vCPUs (Intel Xeon).", "r²SCAN single point with band energies, 4 runs (12 atoms, 50 k-points): from 9 s (bands at 212 k-points) to 16 s (bands at 320 k-points) on 16 vCPUs (Intel Xeon), summing to 49 s.", "BoltzTraP2, band interpolation and Boltzmann transport (12 atoms, 12 bands, 340 irreducible k-points): 7 s on 4 vCPUs (AMD EPYC).", "Together these used 15 vCPU-minutes."]}}